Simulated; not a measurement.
{"material": "amorphous Ge₂₂Sb₂₀S₃₉Se₁₉", "nominal_atomic_percent": {"Ge": 22.0, "S": 39.0, "Sb": 20.0, "Se": 19.0}, "how_its_cells_were_made": "A learned potential (a NEP) cooled 6 melts of about 100 atoms (starting temperature 1200 K) at 0.7 K/ps, under 0.3 GPa, and another, PET-MAD, annealed them. VASP, in r²SCAN+rVV10 without spin, then relaxed each glass's atoms and volume at 0 K. The melts were cooled under a load, which was chosen to bring six trial glasses near their measured densities. So fast a quench leaves more disorder than a real glass has, and the composition may really crystallise or unmix.", "cell": "Number 4 of 6. One cell's values scatter about the glass's.", "atoms_in_the_cell": {"Ge": 22, "S": 39, "Sb": 20, "Se": 19}, "structure": {"method": "A learned potential's quench, last relaxed in r²SCAN+rVV10 by our DFT code.", "cubic_cell_side_angstrom": 14.046, "positions_angstrom": {"Ge": [[10.38, 6.71, 4.99], [2.97, 4.8, 4.93], [8.45, 11.87, 5.82], [1.17, 2.21, 6.48], [7.97, 1.28, 4.28], [11.43, 13.18, 10.76], [0.59, 5.29, 5.33], [13.61, 11.12, 4.42], [5.25, 12.03, 6.31], [4.0, 2.0, 13.14], [3.32, 11.63, 10.21], [10.9, 10.96, 13.54], [4.45, 5.24, 8.55], [10.74, 2.34, 10.83], [5.89, 8.66, 8.59], [12.79, 4.29, 4.04], [1.4, 12.2, 3.15], [1.77, 12.87, 6.71], [2.99, 2.94, 10.56], [3.15, 5.54, 0.76], [5.71, 11.84, 13.46], [7.56, 3.52, 9.76]], "S": [[10.71, 5.52, 0.02], [6.54, 5.49, 9.38], [5.52, 13.15, 1.21], [0.97, 10.0, 0.93], [3.26, 0.85, 11.29], [1.91, 9.73, 10.39], [0.94, 6.3, 1.07], [1.65, 0.66, 8.02], [12.82, 0.58, 9.83], [0.53, 13.63, 1.6], [9.62, 0.23, 11.33], [3.7, 10.95, 13.02], [5.44, 10.43, 10.13], [4.36, 3.94, 11.99], [13.65, 1.2, 5.18], [5.45, 9.68, 6.47], [0.03, 11.48, 6.62], [12.99, 7.92, 12.77], [11.49, 5.33, 10.7], [9.36, 12.25, 0.39], [3.35, 11.63, 7.73], [11.62, 6.01, 3.24], [4.19, 7.86, 0.94], [12.17, 2.41, 12.98], [6.59, 1.54, 9.58], [10.95, 6.12, 7.08], [3.74, 3.14, 8.49], [7.27, 12.41, 7.71], [0.2, 7.42, 5.8], [3.21, 6.41, 9.97], [3.8, 4.69, 2.88], [10.9, 11.66, 9.21], [10.17, 9.52, 11.92], [3.07, 2.6, 5.36], [6.31, 13.31, 11.94], [0.78, 3.35, 10.64], [9.34, 3.36, 8.48], [2.58, 9.01, 4.06], [0.31, 4.11, 7.29]], "Sb": [[0.11, 1.32, 11.95], [12.57, 9.15, 10.61], [3.13, 10.4, 2.11], [9.76, 10.97, 2.57], [7.82, 9.18, 5.49], [11.64, 2.61, 5.79], [8.76, 10.93, 10.25], [12.02, 8.23, 7.81], [12.78, 4.94, 12.8], [5.72, 7.17, 2.78], [9.51, 5.95, 12.0], [1.32, 8.06, 13.48], [1.22, 1.74, 2.5], [6.46, 0.89, 13.81], [11.68, 12.84, 3.72], [8.67, 4.45, 2.4], [0.2, 8.57, 3.53], [4.9, 8.93, 12.24], [2.26, 8.22, 8.52], [8.48, 0.93, 8.08]], "Se": [[7.54, 13.01, 3.87], [10.23, 1.87, 3.71], [4.48, 6.1, 6.32], [2.74, 13.49, 4.65], [7.01, 9.88, 13.46], [12.68, 12.22, 12.58], [6.88, 9.53, 3.06], [8.24, 5.65, 4.74], [6.76, 2.58, 2.69], [11.52, 9.54, 1.25], [13.11, 3.14, 2.0], [6.9, 1.9, 6.24], [10.64, 9.03, 4.84], [13.98, 7.13, 9.19], [8.46, 8.81, 8.82], [8.44, 3.51, 12.01], [1.92, 2.73, 0.13], [10.65, 12.72, 6.12], [7.14, 5.97, 0.93]]}}, "density": {"method": "The volume that VASP's r²SCAN+rVV10 gave after the learned potential's quench.", "known_error": "It was about 4% under the measured density in 32 chalcogenide glasses and films.", "g_per_cm3": 4.07}, "thermal_conductivity": {"method": "Calculated by the harmonic theory of Allen and Feldman, in r²SCAN+rVV10 without spin, by our plane-wave PAW DFT code. That relaxed the cell's atoms again at its volume, to 0.003 eV/Å, and found its force constants by perturbation theory, at 300 eV and Γ. They were interpolated to 4×4×4 wavevectors, with the long-ranged forces of the Born charges. A mode's diffusivity sums its couplings to the others by the heat flux, and we gave that sum's delta function a Gaussian's standard deviation of 0.5 meV, which is four spacings of the lower half of the modes. The modes have Bose–Einstein statistics, and the structure is frozen at every temperature. Anharmonicity, the long free paths of sound waves, any electrons' heat and a film's interfaces are left out.", "known_error": "It usually reads low, and it failed its check on changes. For about 35 chalcogenide glasses and films at room temperature, it gave a median of about 0.75 of the measured value, and 0.6 to 1.15 for eight in ten. Most bulk selenides read about 0.7, as did Ge₂Sb₂Te₅, the best-measured film, while one laboratory's films and two Te-rich glasses mostly read high. It followed the changes among bulk Ge–Ga–Se glasses, but among like tellurides it did worse than assuming none. Other temperatures are unchecked, and many such glasses soften or crystallise below 600 K.", "cautions": ["Some of these results are doubtful; see the notes after them."], "at_300_k_w_per_m_k": 0.184, "along_x_y_and_z_at_300_k_w_per_m_k": [0.186, 0.188, 0.176], "by_temperature_w_per_m_k": {"100 K": 0.158, "150 K": 0.172, "200 K": 0.178, "250 K": 0.182, "300 K": 0.184, "400 K": 0.186, "500 K": 0.187, "600 K": 0.187}, "notes_on_the_results": {"cautions": ["In this cell, some interpolated modes away from Γ are imaginary, and are left out."]}}, "dielectric_response": {"method": "Perturbation theory in r²SCAN+rVV10 by our DFT code, on one shifted k-point, with the ions' part from the harmonic modes at Γ. One soft mode can dominate that part in a cell.", "known_error": "These weren't checked against measurements, and defect levels in a quenched cell's gap can inflate them. In 99 chalcogenide cells the electronic constant was a median 6% above that of a method in VASP, and the static one 9%.", "electronic_dielectric_constant": 8.12, "static_dielectric_constant": 20.1, "mean_born_charges_e": {"Ge": 2.34, "S": -1.92, "Sb": 2.76, "Se": -1.69}}, "run_times": ["r²SCAN+rVV10 relaxation, perturbation theory with a field and Allen–Feldman sums in our DFT code (100 atoms): 666 s on 16 vCPUs (AMD EPYC)."]}